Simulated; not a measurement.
{"formula": "Cd3Te2Se", "space_group": "Cc", "property": "dielectric response", "method": {"name": "r²SCAN perturbation theory for the field, and r²SCAN+rVV10 finite displacements for the vibrations, at 0 K", "program": "dft", "known_error": "In our tests against measurements, in r²SCAN, electronic permittivities of main-group and closed-shell compounds were typically 4% too high (65 crystals), and static ones under 20 were 4% off (85, mostly measured at room temperature)."}, "notes": ["In our tests on crystals that have gaps under 1.5 eV and no Pb or Bi, the electronic permittivity was up to 40% off.", "The indices and the reflectance, at normal incidence, hold well below the gap and above the vibrations, and the polarisability is by Clausius and Mossotti's relation. A single permittivity is a mean over directions, and the single index and the reflectance follow from the mean electronic permittivity. The principal indices are listed lowest first, and the birefringence is their spread.", "Tensors have x along a and y in the plane of a and b, and a Born tensor is that of the atom at its site's listed position, with a row for each direction of the field. An element's sites are numbered in the structure's order.", "The listed frequencies are harmonic, at Γ and transverse, with each degenerate set given once. Stability away from Γ wasn't calculated.", "The static permittivity is for a cell that keeps its shape, so it leaves out any part from a piezoelectric strain.", "The values leave out spin–orbit coupling.", "The remaining notes are on the crystal's structure and ground state.", "Without spin–orbit coupling, a narrow gap in r²SCAN+rVV10 of a compound of Sb, Te, Hg or Tl can be too wide as well as too narrow.", "With spin–orbit coupling a gap in r²SCAN+rVV10 is usually too narrow, so it needn't be nearer the real one than the gap without."], "caution": "Some of these results are doubtful; see the notes after them.", "values": {"static_permittivity": 10.4, "electronic_permittivity": 7.24, "ionic_permittivity": 3.18, "refractive_index": 2.69, "principal_refractive_indices": [2.688, 2.691, 2.694], "birefringence": 0.007, "reflectance_below_the_gap": 0.21, "electronic_polarisability_Å3_per_formula_unit": 31.3, "static_permittivity_tensor": [[10.4, 0, 0], [0, 10.4, 0], [0, 0, 10.4]], "electronic_permittivity_tensor": [[7.26, 0, -0.01], [0, 7.24, 0], [-0.01, 0, 7.23]], "born_charges_e": [{"site": "Cd1", "mean": 2.28, "tensor": [[2.27, 0.01, 0.02], [0.01, 2.28, -0.03], [-0.01, 0.03, 2.29]]}, {"site": "Cd2", "mean": 2.22, "tensor": [[2.22, 0.03, -0.01], [0, 2.23, -0.03], [-0.01, 0.02, 2.21]]}, {"site": "Cd3", "mean": 2.22, "tensor": [[2.22, 0.02, 0.01], [-0.02, 2.22, -0.01], [0.04, 0.02, 2.21]]}, {"site": "Te1", "mean": -2.11, "tensor": [[-2.06, -0.05, -0.06], [0.03, -2.15, 0.02], [-0.07, -0.01, -2.11]]}, {"site": "Te2", "mean": -2.11, "tensor": [[-2.13, -0.07, 0.02], [0.01, -2.1, 0.04], [0.02, -0.07, -2.11]]}, {"site": "Se", "mean": -2.49, "tensor": [[-2.52, -0.01, 0.02], [-0.02, -2.48, 0.06], [0.03, -0.05, -2.48]]}], "infrared_active_frequencies_cm-1": [28, 28, 35, 37, 41, 41, 52, 52, 53, 54, 111, 112, 112, 117, 117, 135, 138, 140, 140, 142, 144, 145, 148, 148, 151, 152, 153, 170, 171, 177, 177, 181, 181], "permittivity_that_each_adds": [0.0, 0.0, 0.0, 0.0, 0.0, 0.0, 0.0, 0.01, 0.0, 0.0, 0.01, 0.0, 0.0, 0.01, 0.0, 0.15, 0.0, 0.21, 0.19, 0.69, 0.5, 0.5, 0.02, 0.13, 0.0, 0.04, 0.01, 0.23, 0.09, 0.23, 0.01, 0.1, 0.03], "other_optical_frequencies_cm-1": [], "highest_polar_longitudinal_frequency_cm-1": 191}, "structure": {"cell": {"a": 7.808, "b": 13.531, "c": 7.801, "beta": 109.37}, "sites": [["Cd", "4a", 0, 0.0756, 0], ["Cd", "4a", 0.0038, 0.2404, 0.5182], ["Cd", "4a", 0.0236, 0.4164, 0.0196], ["Te", "4a", 0.3831, 0.0846, 0.1373], ["Te", "4a", 0.3844, 0.2533, 0.6368], ["Se", "4a", 0.3839, 0.42, 0.138]], "relaxed_in": "r²SCAN+rVV10", "starting_structure": "a calculated one from the Alexandria database"}, "ground_state": {"method": "r²SCAN+rVV10", "program": "dft", "energy_above_hull_meV_per_atom": 7, "magnetic_order": "none"}, "notes_on_the_results": {"notes": ["The least direct gap is only 1.05 eV in r²SCAN, whose gaps are usually too narrow, so the electronic permittivity and the figures that follow from it may be too large. In our tests r²SCAN's ε∞ was 7% above measurement in GaAs, but 29% in Cu₂O, whose band edge has d states.", "Of the 3.18 that the ions add to the mean permittivity, 0.69 comes from the vibration at 142 cm⁻¹ (kinetic energy 50% Cd and 50% Te), 0.50 from that at 144 cm⁻¹ (51% Te and 47% Cd) and 0.50 from that at 145 cm⁻¹ (51% Te and 46% Cd). The lowest vibration that adds 0.1 or more is at 135 cm⁻¹ (66% Te and 29% Cd), and adds 0.15. The polar vibrations' mean frequency, weighted by what each adds and taken over inverse squares, is 148 cm⁻¹. That leaves out those under 135 cm⁻¹, which together add only 0.04.", "The lowest optical vibration's kinetic energy is 56% Cd and 35% Te, and the highest one's 68% Se and 27% Cd."]}, "run_times": {"this_property": ["r²SCAN+rVV10 finite-difference Γ-point phonons with their ground state (12 atoms, 4×4×4 k-mesh): 14 s on one H100 GPU.", "r²SCAN DFPT permittivity and Born charges with their ground state (12 atoms, 4×4×4 k-mesh, 6×6×6 k-mesh for the density and further k-points of its own for the field's response): 8.2 min on 16 vCPUs (Intel Xeon).", "Together these used 2.2 vCPU-hours and 14 s of an H100."]}}